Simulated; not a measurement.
{"formula": "Sr3BiAs", "space_group": "P2_1/c", "property": "Bader charges", "method": {"name": "r²SCAN+rVV10, with Bader's analysis of the density", "program": "our DFT code", "known_error": "In our tests on over 100 crystals, our DFT code's and VASP's mean charges of an element differed by 0.01 e in the median, and by about 0.3 e at most, in perchlorates, where our DFT code's match a calculation with all the electrons."}, "notes": ["A Bader charge is not an oxidation state: in a salt it's usually smaller, and in an alloy it also counts how the atoms share the space.", "Our own script averages the atoms' charges, and gives any maximum of the density on a bond between two like atoms of a non-metal or metalloid to those atoms.", "The values leave out spin–orbit coupling.", "The remaining notes are on the crystal's structure and ground state.", "With spin–orbit coupling a gap in r²SCAN+rVV10 is usually too narrow, so it needn't be nearer the real one than the gap without."], "caution": "The crystal's structure or ground state is in some doubt; see the notes after the results.", "structure": {"cell": {"a": 9.37, "b": 8.624, "c": 9.005, "beta": 99.28}, "sites": [["Sr", "4e", 0.0515, 0.0045, 0.2193], ["Sr", "4e", 0.2635, 0.1132, 0.5824], ["Sr", "4e", 0.3693, 0.7042, 0.4805], ["Bi", "4e", 0.4118, 0.0652, 0.2637], ["As", "4e", 0.059, 0.7172, 0.012]], "relaxed_in": "r²SCAN+rVV10", "starting_structure": "a calculated one from the Alexandria database"}, "values": {"mean_charges_e": {"Sr": 1.36, "Bi": -2.03, "As": -2.06}, "mean_basin_volumes_Å3": {"Sr": 23.0, "Bi": 61.4, "As": 49.1}}, "ground_state": {"method": "r²SCAN+rVV10", "program": "our DFT code", "energy_above_hull_meV_per_atom": 37, "magnetic_order": "none"}, "notes_on_the_results": {"notes": ["The remaining notes are on the crystal's structure and ground state.", "The crystal lies 37 meV per atom above another structure of this formula, one built by analogy with a form of Ca₃BiAs, in space group Pmmn.", "Spin–orbit coupling narrows the gap in r²SCAN+rVV10 little, if at all. In our tests on such compounds of Pb, Bi or Po, that gap was typically 20 to 30% narrower than HSE06's, which may itself be too wide."]}, "run_times": {"this_property": ["Our DFT code, r²SCAN+rVV10 single point with Bader charges (20 atoms, 60 k-points): 22 s on 16 vCPUs (AMD EPYC)."]}}